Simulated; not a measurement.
{"formula": "La2MgBi5", "space_group": "Cmmm", "property": "electric field gradients and quadrupole couplings", "method": {"name": "r²SCAN+rVV10", "program": "dft", "known_error": "In our tests on 74 crystals, 83 quadrupole couplings of various elements lay typically 10% from the measured ones, and within 25% four times in five, though small ones can be far off."}, "notes": ["The gradients are for atoms at rest. Vzz is the tensor's principal value of largest size. A coupling is the size of eQVzz/h, for the isotope's tabulated quadrupole moment Q (Stone, IAEA, INDC(NDS)-0833, 2021, and for Bi arXiv:2503.19488). A site's number counts its element's sites in the structure's order. The gradients are calculated with harder PAW data than usual, which can change the gradients at elements other than Bi by about a tenth.", "Spin–orbit coupling is left out, which can move the gradients at and beside Bi. In our tests it moved some heavy elements' by next to nothing, and Bi's in Bi₂Se₃ by over half."], "caution": "Some of these results are doubtful; see the notes after them.", "values": {"sites": {"La": {"Vzz_1e21_V_per_m2": 0.92, "asymmetry": 0.98, "isotope": "139La", "quadrupole_coupling_size_MHz": 4.6, "highest_NQR_line_MHz": 0.883}, "Mg": {"Vzz_1e21_V_per_m2": 0.71, "asymmetry": 0.94, "isotope": "25Mg", "quadrupole_coupling_size_MHz": 3.42, "highest_NQR_line_MHz": 0.913}, "Bi1": {"Vzz_1e21_V_per_m2": 85.3, "asymmetry": 0.46, "Vzz_axis": "along a", "isotope": "209Bi", "quadrupole_coupling_size_MHz": 871, "highest_NQR_line_MHz": 143}, "Bi2": {"Vzz_1e21_V_per_m2": 74.3, "asymmetry": 0.03, "Vzz_axis": "along b", "isotope": "209Bi", "quadrupole_coupling_size_MHz": 758, "highest_NQR_line_MHz": 126}, "Bi3": {"Vzz_1e21_V_per_m2": 56.4, "asymmetry": 0.2, "Vzz_axis": "along c", "isotope": "209Bi", "quadrupole_coupling_size_MHz": 576, "highest_NQR_line_MHz": 95.6}}}, "structure": {"cell": {"a": 9.176, "b": 10.303, "c": 5.087}, "sites": [["La", "4i", 0, 0.2166, 0], ["Mg", "2c", 0.5, 0, 0.5], ["Bi", "2d", 0, 0, 0.5], ["Bi", "4f", 0.25, 0.25, 0.5], ["Bi", "4g", 0.2876, 0, 0]], "relaxed_in": "r²SCAN+rVV10", "starting_structure": "a calculated one from the Alexandria database"}, "ground_state": {"method": "r²SCAN+rVV10", "program": "dft", "energy_above_hull_meV_per_atom": 74, "magnetic_order": "none"}, "notes_on_the_results": {"notes": ["By Löwdin's projections, Bi1's p orbital along the axis of Vzz holds 0.90 electrons, and the two across it 1.17 each on average; Bi2's p orbital along the axis of Vzz holds 1.00 electrons, and the two across it 1.24 each on average; Bi3's p orbital along the axis of Vzz holds 1.11 electrons, and the two across it 1.23 each on average. These counts move charge from anions to cations, so they compare only between sites with like neighbours, and to about 0.03 electron. In our tests such counts followed large changes of a gradient, but not always those of about 10%.", "At La and Mg, a coarser mesh of k-points may change the gradient by up to a quarter, or by 0.04 × 10²¹ V/m² where it is small.", "Where the asymmetry is near 1, Vzz's sign and axis say little."]}, "run_times": {"this_property": ["r²SCAN+rVV10 single point with electric field gradients, 2 runs (8 atoms, 800 eV cutoff): 54 s (784 k-points) and 80 s (1,600 k-points) on 16 vCPUs (AMD EPYC).", "r²SCAN+rVV10 single point (8 atoms, 360 k-points): 45 s on 4 vCPUs (AMD EPYC).", "Together these used 39 vCPU-minutes."]}}